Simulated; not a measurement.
{"material": "amorphous Hf₆₈Y₃₂ oxide", "family": "amorphous high-κ oxides", "design": {"base": "Hf", "second": "Y", "second_percent": 32, "third": null, "third_percent": 0, "fourth": null, "fourth_percent": 0, "nitrogen": 0}, "nominal_atomic_percent": {"Hf": 23.94, "O": 64.79, "Y": 11.27}, "method": "One cell of this glass, which learned potentials quenched from the melt and DFT then relaxed. One cell's values scatter about the glass's. Springs kept the hot anions from pairing. So fast a quench leaves more disorder than a real glass has, and the composition may really crystallise or unmix. VASP then calculated the cells in r²SCAN+rVV10 at one k-point, without spin. A cell counts as relaxed if no force is over 0.15 eV/Å. A learned potential proposes how the ions follow a strain or a field, and directions in which it slides are pinned. That can leave one cell's modulus a fifth too high. The moduli are Voigt's averages, an upper bound. Neighbours are counted within 1.32 times the cation's usual distance to its three nearest anions, and their means are over the cations. The mean bond length averages each kind of bond's median. The formation energy is from the elements' crystals and molecules, whose runs had their own cutoff and k-meshes, with no correction. The electrons' responses are plain r²SCAN's. The spectrum is of independent electrons on a finer mesh, with the empty bands raised by HSE06's shift. Tauc's line is fitted where α is 30,000 to 200,000 per cm, and no gap is given where it ends well below the cells' lowest transitions. The index is at 633 nm, from ε∞ in a finite field, with that spectrum's dispersion.", "check_against_measurements": {"summary": "Against measurements on dense films and bulk glasses of oxides and oxynitrides, this method's mean error, and its root-mean-square error in a change, were: density 1% low and 5% (45 cases); Young's modulus 18% low and 21% (29 cases); index 1% high and 3% (34 cases); dielectric constant κ 3% low and 37% (76 cases); Tauc gap 13% low and 23% (31 cases, and 1 with no value). Over amorphous materials of all sorts, they were 1% high and 2% for 50 bond lengths, and 1% high and 13% for 53 coordination numbers. No formation energy or thermal conductivity was compared.", "properties": {"density": {"bar": "met", "least_change_taken_as_resolved": "12%"}, "Young's modulus": {"bar": "missed, with an error in a change of 21% (23% among films), against a bar of 11% and 64% for predicting no change", "least_change_taken_as_resolved": "26%"}, "refractive index": {"bar": "missed, with an error in a change of 4.1% among films, against a bar of 3.5% and 19% for predicting no change", "least_change_taken_as_resolved": "7%"}, "dielectric constant κ": {"bar": "missed, with an error in a change of 37% (45% among films), against a bar of 15% and 90% for predicting no change", "least_change_taken_as_resolved": "57%"}, "Tauc gap": {"bar": "missed, with an error in a change of 23%, against a bar of 9% and 39% for predicting no change", "least_change_taken_as_resolved": "26%"}, "mean bond length": {"bar": "missed, with an error in a change of 2.7% among films, against a bar of 2% and 22% for predicting no change", "least_change_taken_as_resolved": "4%"}, "mean coordination number": {"bar": "missed, with an error in a change of 13% (15% among films), against a bar of 10% and 69% for predicting no change", "least_change_taken_as_resolved": "17%"}}}, "atoms_in_the_cell": {"Hf": 24, "O": 66, "Y": 12}, "density_g_per_cm3": 8.115, "youngs_modulus_gpa": 151.368, "mean_coordination": 6.472, "mean_bond_length_angstrom": 2.18, "formation_energy_ev_per_atom": -3.802, "static_dielectric_constant": 17.588, "refractive_index": 2.048, "tauc_gap_ev": 5.489, "bulk_modulus_gpa": 129.686, "shear_modulus_gpa": 57.975, "electronic_dielectric_constant": 4.077, "hse06_gap_between_levels_at_gamma_ev": 5.043, "failures": [], "structure_from_the_learned_potential": {"cubic_cell_side_angstrom": 10.99, "positions_angstrom": {"Hf": [[7.948, 1.541, 10.366], [2.006, 4.434, 10.494], [4.386, 5.832, 8.809], [7.005, 4.539, 10.109], [8.463, 10.253, 4.817], [3.104, 2.543, 2.985], [8.926, 4.905, 1.529], [1.068, 6.244, 7.626], [6.725, 4.814, 6.763], [10.988, 7.055, 0.171], [1.553, 1.493, 9.087], [5.624, 8.486, 10.343], [8.332, 10.125, 1.485], [1.002, 0.249, 4.313], [8.965, 2.852, 4.211], [9.959, 3.519, 8.611], [1.115, 5.38, 3.083], [4.063, 5.816, 4.941], [2.971, 9.501, 8.55], [0.033, 9.972, 10.53], [10.512, 8.559, 3.216], [5.764, 0.781, 2.641], [7.403, 0.668, 7.236], [3.858, 6.051, 1.603]], "O": [[6.982, 4.832, 1.119], [4.185, 4.075, 2.163], [4.223, 10.147, 10.228], [9.631, 3.138, 2.176], [1.698, 8.217, 7.52], [1.347, 0.522, 10.958], [7.298, 2.213, 3.215], [0.523, 5.805, 9.651], [4.516, 7.867, 4.899], [9.552, 0.361, 0.163], [6.302, 2.687, 10.429], [10.859, 4.669, 7.143], [0.414, 2.229, 7.648], [2.973, 2.681, 9.91], [8.822, 3.473, 10.57], [10.746, 4.479, 4.331], [0.365, 7.098, 4.33], [2.152, 10.316, 5.676], [10.593, 9.774, 5.092], [1.533, 3.64, 1.706], [4.191, 1.277, 1.455], [0.381, 3.052, 10.116], [2.397, 1.711, 4.931], [8.727, 1.93, 8.388], [1.447, 8.717, 0.081], [4.775, 1.889, 3.989], [9.663, 10.6, 3.004], [8.244, 5.002, 3.431], [3.965, 7.779, 9.189], [2.318, 6.115, 6.023], [3.122, 0.663, 8.141], [6.79, 8.579, 8.718], [1.71, 1.001, 2.527], [5.299, 6.194, 3.115], [8.305, 3.974, 5.81], [2.517, 4.208, 4.215], [10.142, 8.479, 9.501], [6.445, 10.354, 5.718], [4.467, 7.92, 1.111], [4.261, 9.582, 7.145], [6.175, 6.43, 9.922], [4.501, 10.135, 2.949], [9.098, 6.218, 10.829], [10.44, 6.307, 2.059], [8.28, 4.867, 8.455], [1.412, 9.432, 3.137], [5.494, 4.406, 5.199], [3.894, 5.199, 10.73], [10.032, 8.804, 1.164], [2.559, 5.026, 8.507], [8.387, 1.202, 5.459], [7.541, 6.638, 6.541], [8.692, 8.166, 4.117], [1.751, 6.027, 0.984], [5.703, 4.277, 8.464], [6.895, 0.302, 9.223], [4.967, 6.226, 6.889], [7.009, 8.738, 0.867], [5.613, 1.545, 7.263], [0.875, 10.476, 8.72], [2.76, 6.592, 3.304], [10.749, 1.845, 4.571], [7.134, 10.191, 3.167], [8.608, 9.922, 6.922], [10.212, 7.179, 7.124], [7.068, 0.613, 0.98]], "Y": [[4.15, 0.54, 5.93], [5.751, 8.362, 2.933], [4.827, 1.366, 9.47], [10.693, 9.32, 7.239], [2.953, 10.294, 1.361], [9.366, 6.104, 5.218], [5.975, 8.366, 6.658], [0.181, 1.996, 1.241], [1.029, 3.3, 5.709], [2.293, 8.275, 5.018], [6.166, 4.095, 3.101], [8.493, 7.146, 8.749]]}}, "structure_relaxed_by_dft": {"cubic_cell_side_angstrom": 10.945, "positions_angstrom": {"Hf": [[7.92, 1.554, 10.324], [1.987, 4.395, 10.467], [4.352, 5.814, 8.771], [6.974, 4.55, 10.079], [8.432, 10.213, 4.788], [3.096, 2.516, 2.941], [8.879, 4.899, 1.538], [1.056, 6.21, 7.602], [6.691, 4.778, 6.747], [10.932, 7.022, 0.158], [1.544, 1.486, 9.052], [5.589, 8.472, 10.297], [8.307, 10.083, 1.468], [0.991, 0.229, 4.285], [8.943, 2.849, 4.194], [9.914, 3.532, 8.577], [1.116, 5.348, 3.074], [4.048, 5.778, 4.92], [2.954, 9.477, 8.5], [0.047, 9.926, 10.494], [10.463, 8.486, 3.198], [5.757, 0.78, 2.63], [7.379, 0.673, 7.208], [3.845, 6.049, 1.59]], "O": [[6.941, 4.818, 1.132], [4.151, 4.075, 2.141], [4.204, 10.121, 10.177], [9.585, 3.128, 2.158], [1.686, 8.17, 7.504], [1.365, 0.503, 10.914], [7.293, 2.183, 3.19], [0.483, 5.736, 9.606], [4.508, 7.831, 4.87], [9.521, 0.366, 0.149], [6.282, 2.693, 10.403], [10.791, 4.665, 7.077], [0.408, 2.238, 7.615], [2.966, 2.672, 9.879], [8.797, 3.482, 10.53], [10.701, 4.43, 4.301], [0.366, 7.045, 4.332], [2.076, 10.265, 5.709], [10.525, 9.71, 5.05], [1.521, 3.603, 1.695], [4.183, 1.277, 1.441], [0.373, 3.012, 10.086], [2.409, 1.684, 4.883], [8.685, 1.945, 8.349], [1.454, 8.656, 0.084], [4.786, 1.937, 3.949], [9.648, 10.572, 2.974], [8.211, 4.956, 3.445], [3.931, 7.76, 9.152], [2.308, 6.073, 6.005], [3.117, 0.669, 8.095], [6.75, 8.555, 8.67], [1.713, 0.964, 2.503], [5.29, 6.165, 3.095], [8.279, 3.938, 5.814], [2.519, 4.192, 4.198], [10.126, 8.425, 9.461], [6.411, 10.335, 5.677], [4.426, 7.942, 1.123], [4.232, 9.528, 7.076], [6.123, 6.425, 9.895], [4.476, 10.115, 2.997], [9.035, 6.198, 10.785], [10.391, 6.312, 2.064], [8.238, 4.863, 8.416], [1.408, 9.363, 3.136], [5.471, 4.376, 5.18], [3.864, 5.189, 10.686], [9.993, 8.771, 1.147], [2.535, 4.987, 8.47], [8.381, 1.195, 5.437], [7.507, 6.603, 6.506], [8.632, 8.126, 4.066], [1.731, 5.991, 0.988], [5.665, 4.257, 8.447], [6.874, 0.299, 9.185], [4.944, 6.199, 6.857], [6.983, 8.698, 0.855], [5.596, 1.569, 7.223], [0.867, 10.444, 8.679], [2.75, 6.57, 3.292], [10.722, 1.83, 4.541], [7.116, 10.16, 3.143], [8.558, 9.871, 6.895], [10.163, 7.165, 7.096], [7.03, 0.605, 0.962]], "Y": [[4.151, 0.533, 5.891], [5.741, 8.329, 2.94], [4.81, 1.382, 9.441], [10.66, 9.294, 7.193], [2.958, 10.213, 1.357], [9.341, 6.052, 5.231], [5.961, 8.331, 6.611], [0.16, 1.948, 1.255], [1.049, 3.277, 5.692], [2.295, 8.233, 5.011], [6.127, 4.053, 3.092], [8.455, 7.141, 8.694]]}}, "run_times": ["melt and quench on the learned potential PET-MAD-S 1.6 (with VASP's single points, to correct its pressure), 5 runs (97 to 102 atoms): 4,033 to 11,276 s each on 4 vCPUs (AMD EPYC, Intel Xeon).", "r²SCAN+rVV10 relaxation in VASP, 6 runs (97 to 102 atoms): 285 to 1,017 s each on 16 vCPUs (AMD EPYC, Intel Xeon).", "r²SCAN response to a field in VASP, 4 runs (97 to 102 atoms): 1,213 to 3,642 s each on 16 vCPUs (AMD EPYC, Intel Xeon).", "r²SCAN+rVV10 force constants in VASP, 4 runs (97 to 102 atoms): 476 to 817 s each on 16 vCPUs (AMD EPYC, Intel Xeon).", "r²SCAN+rVV10 elastic constants in VASP, 6 runs (97 to 102 atoms): 798 to 1,555 s each on 16 vCPUs (AMD EPYC, Intel Xeon).", "HSE06 levels in VASP, 4 runs (97 to 102 atoms): 231 to 325 s each on 16 vCPUs (AMD EPYC).", "r²SCAN optical spectrum in VASP, 4 runs (97 to 102 atoms): 488 to 1,230 s each on 16 vCPUs (AMD EPYC, Intel Xeon).", "melt and quench on the learned potential PET-MAD-S 1.6 (97 atoms): 5,212 s on 4 vCPUs (Intel Xeon)."]}